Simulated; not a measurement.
{"material": "Pm-3m Sc₃InN(110) on P4₂/mnm TaO₂(100)", "family": "joints between two conductors", "design": {"substrate": "TaO2", "film": "Sc3InN", "fit": 1}, "method": "One abrupt interface between two stoichiometric slabs in vacuum, at 0 K, with the film strained to the substrate. Indices are on the axes of each space group's standard setting. Each crystal was relaxed beforehand in r²SCAN+rVV10 in VASP. The learned potential PET-MAD ranked its faces and endings, and with D3 chose the arrangement, and but for magnetic metals and some other magnets set the film's thinning and inner displacements and each slab's far face, which DFT holds as they are. r²SCAN+rVV10 in our DFT code (PAW, 480 eV, dipole correction) relaxed up to 6 Å on each side of the interface, and the same atoms of each slab alone, for up to three pairs of endings. The values are those of the pair with the highest work of separation less the cost of its two cuts, which is the potential's less what the bare slabs gain in DFT.", "check_against_measurements": {"summary": "The works were compared with published values for 30 pairs. The 6 pairs of solid elements, whose values rest on estimated surface energies, were 0.27 J/m² off (root mean square), but the 24 of a metal on a carbide, nitride or boride, mostly measured as liquid drops and then raised by 28% (the median by which the solid metals' calculated surface energies exceed their liquids' measured surface tensions), were 1.3 J/m² too high on average, and their differences hardly beat predicting none (1.15 against 1.26 J/m²). The work functions of 41 faces, nearly all of elements, were 0.31 eV off, and 0.11 eV too low on average. Works between other compounds, and the distance, are unchecked. About a fifth of the library was added after this comparison: most of its magnets, ordered alloys and semimetals, every crystal of over 24 atoms, and those with Pr, Nd or a noble gas.", "properties": {"work of separation": {"bar": "missed, with an error in a change of 1.18 J/m², against a bar of 0.45 and 1.44 for predicting no change", "least_change_taken_as_resolved": "1.45 J/m²"}, "contact potential": {"bar": "missed, with an error in a change of 0.41 eV, against a bar of 0.30 and 0.82 for predicting no change", "least_change_taken_as_resolved": "0.45 eV"}}}, "warnings": ["Nothing tests how far the two crystals would react in time, or whether this interface could be grown. Other faces, endings or oxygen contents can give very different values."], "caution": "Some of these results are doubtful; see the notes after them.", "substrate": {"formula": "TaO2", "space_group": "P4_2/mnm", "lattice_lengths_A": [4.948, 4.948, 2.853], "face": "(100)", "cells_in_the_ending": 1, "outer_planes_before_relaxing": "O, Ta at 1.1 Å, O at 2.1 Å, O at 2.5 Å", "on_the_relaxed_bare_face": "each element's outermost atom lies at a depth of 0.0 Å for O and 1.3 Å for Ta", "bare_work_function_eV": 4.64}, "film": {"formula": "Sc3InN", "space_group": "Pm-3m", "lattice_lengths_A": [4.453, 4.453, 4.453], "face": "(110)", "cells_in_the_ending": 1, "outer_planes_before_relaxing": "Sc, ScInN at 1.6 Å (the cut goes through a plane of Sc₂, and leaves it partly filled, with Sc)", "on_the_relaxed_bare_face": "each element's outermost atom lies at a depth of 0.0 Å for Sc, 1.4 Å for N and 1.4 Å for In", "note": "The lattice lengths are the unstrained crystal's, and the bare levels the strained film's.", "bare_work_function_eV": 2.88}, "fit": "4 cells of Sc₃InN(110) on 8 of TaO₂(100), with [1-1-1] along [01-2], in 112.9 Å² and 200 atoms; the film is strained by +3.1% and −2.4% in the plane and +0.1% along its normal", "values": {"work_of_separation_J_per_m2": 1.95, "shortest_distance_across_A": 2.02, "contact_potential_eV": -1.76}, "standard_errors": {}, "definitions": {"work_of_separation_J_per_m2": "The energy to part the interface into two relaxed slabs, with the film still strained.", "shortest_distance_across_A": "The shortest distance between an atom of the substrate and one of the film.", "contact_potential_eV": "The film's work function less the substrate's, on the bare faces that join."}, "search": ["the learned potential PET-MAD, with D3's dispersion, relaxed 32 placings, and has a work of separation of 1.84 J/m² for this one", "TaO₂ ends, before relaxing and in one cell of its face, in O, Ta at 1.1 Å, O at 2.1 Å, O at 2.5 Å", "Sc₃InN ends, before relaxing and in one cell of its face, in Sc, ScInN at 1.6 Å (the cut goes through a plane of Sc₂, and leaves it partly filled, with Sc)"], "other_endings": [], "bonding": "shortest distance across 2.02 Å (Sc–O, the film's atom first); contacts within 1.17 times their covalent radii and 0.7 Å of both atoms' shortest: Sc–O 16.8 per nm² at 2.02–2.55 Å, In–Ta 3.5 per nm² at 2.98–3.55 Å", "structure": {"cell_A": [[5.707, 4.948, 0.0], [-11.414, 9.896, 0.0], [0.0, 0.0, 38.4]], "symbols": "O Ta O O Ta O O Ta O O Ta O O Ta O O Ta O O Ta O O Ta O O Ta O O Ta O O Ta O O Ta O O Ta O O Ta O O Ta O O Ta O O Ta O O Ta O O Ta O O Ta O O Ta O O Ta O O Ta O O Ta O O Ta O O Ta O O Ta O O Ta O O Ta O O Ta O O Ta O O Ta O O Ta O O Ta O O Ta O O Ta O O Ta O O Ta O O Ta O O Ta O Sc Sc In N Sc Sc Sc In N Sc Sc Sc In N Sc Sc Sc In N Sc Sc Sc In N Sc Sc Sc In N Sc Sc Sc In N Sc Sc Sc In N Sc Sc Sc In N Sc Sc Sc In N Sc Sc Sc In N Sc Sc Sc In N Sc Sc Sc In N Sc Sc Sc In N Sc Sc Sc In N Sc Sc Sc In N Sc", "substrate_atoms": 120, "positions_from_the_learned_potential_A": [[-7.13, 10.28, 6.9], [-8.56, 9.84, 8.13], [-7.13, 13.51, 8.82], [-8.56, 11.18, 9.48], [-7.13, 12.35, 10.51], [2.85, 3.62, 11.48], [-7.14, 11.0, 11.93], [-8.56, 9.9, 12.97], [4.26, 3.81, 13.88], [-8.62, 11.27, 14.47], [-7.16, 12.44, 15.42], [2.79, 3.63, 16.48], [-7.07, 11.3, 16.98], [-8.81, 9.03, 17.95], [-7.19, 13.52, 18.61], [-4.28, 5.33, 6.9], [0.0, 9.84, 8.13], [-4.28, 8.56, 8.82], [-5.71, 6.23, 9.48], [-4.28, 7.4, 10.51], [-5.71, 8.56, 11.48], [-4.28, 6.05, 11.93], [-5.71, 4.95, 12.97], [-4.25, 8.72, 13.87], [-5.75, 6.3, 14.44], [-4.46, 7.49, 15.38], [-5.69, 8.88, 16.14], [-4.06, 6.46, 17.05], [-5.84, 6.36, 18.02], [-5.33, 8.22, 18.56], [-4.28, 10.28, 6.9], [-5.7, 9.84, 8.13], [-4.28, 13.51, 8.82], [-5.71, 11.18, 9.48], [-4.28, 12.35, 10.51], [-5.71, 13.51, 11.48], [-4.28, 11.0, 11.93], [-5.71, 9.9, 12.97], [-9.97, 8.65, 13.7], [-5.85, 11.28, 14.34], [-4.48, 12.47, 15.26], [-5.72, 13.71, 16.23], [-4.39, 11.09, 16.67], [-5.77, 10.0, 17.77], [-4.57, 12.84, 18.61], [-1.42, 5.33, 6.9], [-2.85, 4.9, 8.13], [-1.42, 8.56, 8.82], [-2.86, 6.23, 9.48], [-1.43, 7.4, 10.51], [-2.86, 8.56, 11.48], [-1.43, 6.05, 11.93], [-2.85, 4.95, 12.97], [-1.41, 8.74, 13.96], [-2.86, 6.3, 14.58], [-1.27, 7.46, 15.43], [-2.83, 8.61, 16.23], [-1.28, 6.36, 17.23], [-2.76, 5.07, 17.42], [-1.42, 9.81, 18.72], [-1.42, 10.28, 6.9], [-2.85, 9.84, 8.13], [-7.13, 8.56, 8.82], [-2.86, 11.18, 9.48], [-7.13, 7.4, 10.51], [-8.56, 8.56, 11.48], [-1.43, 11.0, 11.93], [-2.85, 9.9, 12.97], [-7.13, 8.75, 13.89], [-2.86, 11.26, 14.46], [-7.13, 7.4, 15.62], [-8.72, 8.71, 16.04], [-7.7, 7.26, 17.85], [-2.67, 10.28, 17.13], [-7.41, 9.96, 18.98], [-9.98, 10.28, 6.9], [-5.7, 14.79, 8.13], [1.43, 3.62, 8.82], [-0.0, 1.28, 9.48], [1.43, 2.45, 10.51], [-0.0, 3.62, 11.48], [-9.99, 11.0, 11.93], [0.0, 0.0, 12.97], [1.42, 3.8, 14.03], [0.04, 1.24, 14.52], [1.38, 2.46, 15.57], [-0.02, 3.65, 16.62], [-9.8, 10.94, 17.21], [-5.62, 14.58, 18.08], [1.41, 3.38, 18.91], [1.43, 5.33, 6.9], [0.0, 4.9, 8.13], [1.43, 8.56, 8.82], [-0.0, 6.23, 9.48], [1.43, 7.4, 10.51], [-0.0, 8.56, 11.48], [1.42, 6.05, 11.93], [0.0, 4.95, 12.97], [-4.27, 3.8, 13.96], [-0.02, 6.21, 14.47], [1.34, 7.4, 15.42], [0.06, 8.52, 16.6], [1.49, 6.15, 16.98], [0.21, 5.05, 18.2], [-4.22, 4.63, 18.66], [4.28, 5.33, 6.9], [2.86, 4.9, 8.13], [-1.42, 3.62, 8.82], [2.85, 6.23, 9.48], [-1.43, 2.45, 10.51], [-2.86, 3.62, 11.48], [4.28, 6.05, 11.93], [2.85, 4.95, 12.97], [-1.41, 3.78, 14.01], [2.93, 6.31, 14.5], [-1.26, 2.45, 15.49], [-2.83, 3.6, 16.25], [-1.36, 1.28, 17.28], [2.82, 4.99, 18.05], [-1.68, 4.18, 18.77], [-3.15, 12.41, 31.5], [-10.56, 9.88, 30.34], [-5.61, 11.74, 30.16], [-8.48, 9.05, 30.22], [-3.82, 9.56, 28.84], [-8.8, 7.67, 28.56], [-5.62, 11.6, 27.1], [-10.58, 9.79, 27.11], [-3.47, 11.0, 27.1], [-3.11, 12.53, 25.54], [-3.83, 9.44, 25.54], [-10.56, 9.83, 23.92], [-5.61, 11.64, 23.97], [-8.47, 9.14, 23.97], [-3.85, 9.51, 22.49], [-3.13, 12.56, 22.31], [-5.18, 11.8, 20.23], [-10.59, 10.07, 20.85], [-3.4, 10.88, 20.96], [-3.7, 9.12, 19.56], [-4.58, 6.23, 31.5], [-6.28, 8.64, 30.34], [-1.33, 10.51, 30.16], [-4.2, 7.81, 30.22], [0.46, 8.32, 28.84], [-4.52, 6.43, 28.56], [-1.34, 10.37, 27.1], [-6.3, 8.55, 27.11], [-4.9, 4.81, 27.1], [-4.54, 6.34, 25.54], [0.45, 8.2, 25.54], [-6.35, 8.51, 23.98], [-1.32, 10.38, 24.01], [-4.18, 7.9, 24.03], [0.48, 8.17, 22.38], [-4.48, 6.39, 22.37], [-1.26, 10.37, 20.84], [-6.29, 8.42, 20.99], [-4.96, 4.81, 21.17], [-0.01, 8.09, 18.63], [-0.3, 4.99, 31.5], [-2.0, 7.4, 30.34], [-2.76, 4.32, 30.16], [0.08, 6.57, 30.22], [-0.97, 2.14, 28.84], [-0.24, 5.2, 28.56], [-2.77, 4.18, 27.1], [-2.02, 7.31, 27.11], [-0.62, 3.58, 27.1], [-0.26, 5.11, 25.54], [-0.97, 2.01, 25.54], [-2.03, 7.3, 24.01], [-2.78, 4.17, 24.01], [0.1, 6.63, 24.0], [-1.07, 2.07, 22.39], [-0.4, 5.15, 22.34], [-2.96, 4.35, 20.49], [-1.98, 7.21, 20.93], [-0.59, 3.53, 21.06], [-0.65, 2.43, 19.16], [3.98, 3.76, 31.5], [2.29, 6.17, 30.34], [1.52, 3.09, 30.16], [4.36, 5.33, 30.22], [-8.1, 10.8, 28.84], [4.04, 3.96, 28.56], [1.51, 2.94, 27.1], [2.26, 6.08, 27.11], [-7.75, 12.23, 27.1], [4.02, 3.87, 25.54], [-8.11, 10.67, 25.54], [2.21, 5.96, 23.92], [1.53, 2.97, 24.02], [4.37, 5.42, 23.96], [-7.98, 10.7, 22.22], [4.18, 3.85, 22.28], [1.56, 3.26, 20.99], [2.18, 6.24, 20.6], [-7.88, 12.31, 20.95], [-8.37, 11.87, 18.69]], "relaxed_positions_A": [[-7.13, 10.28, 6.9], [-8.56, 9.84, 8.13], [-7.13, 13.51, 8.82], [-8.56, 11.18, 9.48], [-7.13, 12.35, 10.51], [2.85, 3.62, 11.48], [-7.14, 11.0, 11.93], [-8.56, 9.9, 12.97], [4.24, 3.84, 13.89], [-8.61, 11.26, 14.45], [-7.11, 12.44, 15.4], [2.8, 3.53, 16.56], [-7.01, 11.33, 16.96], [-8.78, 9.02, 17.99], [-7.14, 13.49, 18.65], [-4.28, 5.33, 6.9], [0.0, 9.84, 8.13], [-4.28, 8.56, 8.82], [-5.71, 6.23, 9.48], [-4.28, 7.4, 10.51], [-5.71, 8.56, 11.48], [-4.28, 6.05, 11.93], [-5.71, 4.95, 12.97], [-4.27, 8.76, 13.91], [-5.71, 6.26, 14.44], [-4.46, 7.49, 15.41], [-5.72, 8.93, 16.15], [-4.07, 6.35, 17.02], [-5.79, 6.39, 18.14], [-5.16, 8.25, 18.51], [-4.28, 10.28, 6.9], [-5.7, 9.84, 8.13], [-4.28, 13.51, 8.82], [-5.71, 11.18, 9.48], [-4.28, 12.35, 10.51], [-5.71, 13.51, 11.48], [-4.28, 11.0, 11.93], [-5.71, 9.9, 12.97], [-9.97, 8.66, 13.71], [-5.86, 11.28, 14.31], [-4.44, 12.47, 15.28], [-5.74, 13.73, 16.22], [-4.37, 11.12, 16.72], [-5.72, 10.0, 17.73], [-4.57, 12.85, 18.75], [-1.42, 5.33, 6.9], [-2.85, 4.9, 8.13], [-1.42, 8.56, 8.82], [-2.86, 6.23, 9.48], [-1.43, 7.4, 10.51], [-2.86, 8.56, 11.48], [-1.43, 6.05, 11.93], [-2.85, 4.95, 12.97], [-1.43, 8.76, 13.96], [-2.87, 6.3, 14.52], [-1.32, 7.46, 15.43], [-2.83, 8.61, 16.29], [-1.32, 6.21, 17.1], [-2.79, 4.97, 17.47], [-1.48, 9.78, 18.77], [-1.42, 10.28, 6.9], [-2.85, 9.84, 8.13], [-7.13, 8.56, 8.82], [-2.86, 11.18, 9.48], [-7.13, 7.4, 10.51], [-8.56, 8.56, 11.48], [-1.43, 11.0, 11.93], [-2.85, 9.9, 12.97], [-7.14, 8.76, 13.89], [-2.84, 11.23, 14.45], [-7.06, 7.38, 15.6], [-8.69, 8.7, 16.1], [-7.61, 7.26, 17.84], [-2.58, 10.34, 17.09], [-7.3, 10.02, 18.95], [-9.98, 10.28, 6.9], [-5.7, 14.79, 8.13], [1.43, 3.62, 8.82], [-0.0, 1.28, 9.48], [1.43, 2.45, 10.51], [-0.0, 3.62, 11.48], [-9.99, 11.0, 11.93], [0.0, 0.0, 12.97], [1.42, 3.83, 14.03], [0.05, 1.24, 14.48], [1.35, 2.46, 15.54], [0.01, 3.71, 16.58], [-9.79, 10.91, 17.25], [-5.55, 14.57, 18.06], [1.38, 3.32, 18.93], [1.43, 5.33, 6.9], [0.0, 4.9, 8.13], [1.43, 8.56, 8.82], [-0.0, 6.23, 9.48], [1.43, 7.4, 10.51], [-0.0, 8.56, 11.48], [1.42, 6.05, 11.93], [0.0, 4.95, 12.97], [-4.26, 3.81, 13.99], [-0.05, 6.2, 14.49], [1.32, 7.39, 15.4], [0.03, 8.41, 16.67], [1.57, 6.14, 17.01], [0.28, 5.02, 18.09], [-4.21, 4.58, 18.73], [4.28, 5.33, 6.9], [2.86, 4.9, 8.13], [-1.42, 3.62, 8.82], [2.85, 6.23, 9.48], [-1.43, 2.45, 10.51], [-2.86, 3.62, 11.48], [4.28, 6.05, 11.93], [2.85, 4.95, 12.97], [-1.41, 3.81, 14.0], [2.91, 6.29, 14.49], [-1.25, 2.42, 15.51], [-2.85, 3.57, 16.28], [-1.35, 1.33, 17.32], [2.87, 4.96, 18.07], [-1.6, 4.16, 18.78], [-3.1, 12.38, 31.57], [-10.51, 9.84, 30.4], [-5.56, 11.71, 30.22], [-8.43, 9.01, 30.28], [-3.77, 9.53, 28.91], [-8.75, 7.64, 28.63], [-5.57, 11.57, 27.16], [-10.53, 9.75, 27.18], [-3.42, 10.96, 27.16], [-3.06, 12.49, 25.61], [-3.78, 9.4, 25.61], [-10.52, 9.78, 23.96], [-5.56, 11.6, 24.05], [-8.41, 9.11, 24.03], [-3.82, 9.47, 22.54], [-3.08, 12.52, 22.39], [-5.31, 11.83, 20.34], [-10.48, 10.01, 20.94], [-3.41, 10.86, 21.01], [-3.58, 9.13, 19.59], [-4.53, 6.2, 31.57], [-6.23, 8.61, 30.4], [-1.28, 10.47, 30.22], [-4.15, 7.77, 30.28], [0.51, 8.29, 28.91], [-4.47, 6.4, 28.63], [-1.29, 10.33, 27.16], [-6.25, 8.52, 27.18], [-4.85, 4.78, 27.16], [-4.49, 6.31, 25.61], [0.5, 8.16, 25.61], [-6.3, 8.45, 24.05], [-1.28, 10.34, 24.08], [-4.13, 7.86, 24.09], [0.51, 8.14, 22.46], [-4.46, 6.33, 22.45], [-1.22, 10.37, 20.87], [-6.25, 8.34, 21.07], [-4.92, 4.75, 21.21], [-0.05, 8.11, 18.74], [-0.25, 4.96, 31.57], [-1.95, 7.37, 30.4], [-2.71, 4.29, 30.22], [0.13, 6.54, 30.28], [-0.92, 2.1, 28.91], [-0.19, 5.16, 28.63], [-2.72, 4.15, 27.16], [-1.97, 7.28, 27.18], [-0.57, 3.54, 27.16], [-0.21, 5.07, 25.61], [-0.92, 1.98, 25.61], [-1.99, 7.26, 24.05], [-2.72, 4.14, 24.07], [0.15, 6.6, 24.06], [-0.98, 2.04, 22.47], [-0.32, 5.12, 22.39], [-2.92, 4.29, 20.55], [-1.98, 7.18, 21.01], [-0.55, 3.49, 21.1], [-0.66, 2.35, 19.25], [4.03, 3.72, 31.57], [2.33, 6.13, 30.4], [1.57, 3.05, 30.22], [4.41, 5.3, 30.28], [-8.05, 10.76, 28.91], [4.09, 3.92, 28.63], [1.56, 2.91, 27.16], [2.31, 6.04, 27.18], [-7.7, 12.2, 27.16], [4.07, 3.84, 25.61], [-8.06, 10.64, 25.61], [2.27, 5.95, 23.97], [1.59, 2.93, 24.07], [4.42, 5.4, 24.03], [-7.93, 10.67, 22.31], [4.19, 3.85, 22.34], [1.65, 3.18, 20.97], [2.21, 6.19, 20.7], [-7.76, 12.26, 20.99], [-8.36, 11.88, 18.57]], "largest_force_eV_per_A": 0.061}, "notes_on_the_results": {"warnings": ["The joined cell has rearranged, moving an atom of O in TaO₂ by 1.7 Å and an atom of Sc in Sc₃InN by 1.5 Å, and another search could end elsewhere.", "The crystals have begun to react or mix, and the values include that. These atoms have lost at least half of their shortest bonds to their own crystal, and are bonded to the other: 1 Sc of Sc₃InN (from N to O)."]}, "run_times": ["structure search with the learned potential PET-MAD and D3 (200 atoms): 485 s on 16 vCPUs (AMD EPYC).", "r²SCAN+rVV10 relaxation of a slab in our DFT code, 3 runs (80 to 200 atoms): 140 to 1,843 s each on 16 vCPUs (AMD EPYC, Intel Xeon).", "r²SCAN+rVV10 single point of a slab in our DFT code, 3 runs (80 to 200 atoms): 82 to 407 s each on 16 vCPUs (Intel Xeon)."]}